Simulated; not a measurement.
{"formula": "Ta4VFe3", "space_group": "Pmmm", "property": "magnetic moments under pressure", "method": {"name": "r²SCAN, from cells of slightly less and more volume with the shape and atoms relaxed, at 0 K", "program": "dft", "known_error": "In our tests of r²SCAN on three strongly magnetic metals, the net moment's fall with pressure was within 12% of the measured one in two of them, but three times too small in YFe₂, and in 29 crystals whose d ln m/d ln V was 1 or more, another meta-GGA found no magnetic order in half, and typically differed by a factor of two in the rest."}, "notes": ["The values leave out spin–orbit coupling.", "The remaining notes are on the crystal's structure and ground state.", "r²SCAN puts the magnetic metals Cr, Fe and Co too low in energy beside many of their compounds, so one that has been made can seem unstable, most of all where that element is among its competing phases.", "r²SCAN can give a metal moments that are too large, or that the real one lacks, and can choose the wrong order."], "caution": "The crystal's structure or ground state is in some doubt; see the notes after the results.", "structure": {"cell": {"a": 3.07, "b": 4.338, "c": 8.766}, "sites": [["Ta", "1a", 0, 0, 0], ["Ta", "1c", 0, 0, 0.5], ["Ta", "2r", 0, 0.5, 0.254], ["V", "1f", 0.5, 0.5, 0], ["Fe", "1h", 0.5, 0.5, 0.5], ["Fe", "2s", 0.5, 0, 0.2545]], "relaxed_in": "r²SCAN", "starting_structure": "a calculated one from the Alexandria database"}, "values": {"log_moment_slope_with_log_volume": 2.62, "hydrostatic_bulk_modulus_GPa": 207}, "ground_state": {"method": "r²SCAN", "program": "dft", "energy_above_hull_meV_per_atom": 79, "magnetic_order": "antiferromagnetic", "kind_of_order_is_decided_in_this_method": false}, "notes_on_the_results": {"notes": ["With 2% less and more volume (steps of 0.02 in ln V), and the shape and atoms relaxed, in the same magnetic order, the pressure changes by +4.33 and −3.95 GPa, which is a bulk modulus of 207 GPa. Each 1% of volume changes a by 0.32%, b by 0.34% and c by 0.34%.", "The integral of the spin density's size, which is 0.75 μB per atom, changes by −5.01% when squeezed and by +5.48% when stretched, so d ln m/d ln V is 2.62.", "The remaining notes are on the crystal's structure and ground state.", "The magnetic order is undecided, since the lowest states are too close to rank with confidence.", "In its magnetic order, a distortion strains the crystal by up to 0.8% and shifts atoms by up to 0.04 Å, which is averaged out in the structure that is given."]}, "run_times": {"this_property": ["r²SCAN relaxation in a fixed cell, 9 runs (16 atoms, 352 k-points, spin-polarised): from 52 s (2 steps) to 4.9 min (4 steps) on 16 vCPUs, summing to 24 min."]}}